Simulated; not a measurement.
{"formula": "SrZn2N2", "space_group": "P-3m1", "property": "effective masses", "method": {"name": "r²SCAN without spin–orbit coupling or phonons, as the bare bands' conductivity masses, averaged over each edge's carriers at 300 K", "program": "The DFT code and BoltzTraP2 26.3.1"}, "notes": ["A carrier's mass is the harmonic mean over directions.", "The distance to the next band is the least at one k-point, among the states within 0.1 eV of the edge."], "caution": "Some of these results are doubtful; see the notes after them.", "structure": {"cell": {"a": 3.528, "c": 6.224}, "sites": [["Sr", "1a", 0, 0, 0], ["Zn", "2d", "1/3", "2/3", 0.3714], ["N", "2d", "1/3", "2/3", 0.7232]], "relaxed_in": "r²SCAN", "starting_structure": "a calculated one from the Materials Project"}, "values": {"electron_mass_mₑ": 0.14, "electron_masses_by_direction_mₑ": {"in the ab plane": 0.14, "along c": 0.16}, "electron_density_of_states_mass_mₑ": 0.14, "effective_density_of_conduction_states_at_300_K_per_cm3": 1.2e+18, "conduction_bottom_at": "Γ", "distance_to_the_next_conduction_band_eV": 2.39, "hole_mass_mₑ": 0.76, "hole_masses_by_direction_mₑ": {"in the ab plane": 0.62, "along c": 1.4}, "hole_density_of_states_mass_mₑ": 1.5, "effective_density_of_valence_states_at_300_K_per_cm3": 4.5e+19, "valence_top_at": "Γ", "distance_to_the_next_valence_band_eV": 0.0}, "ground_state": {"method": "r²SCAN", "program": "dft", "energy_above_hull_meV_per_atom": 0, "magnetic_order": "none"}, "notes_on_the_results": {"notes": ["Two bands meet at the valence top.", "The gap of these bands, 0.94 eV, is well under HSE06's with spin–orbit coupling, 1.66, so a light band's mass is probably too light.", "The remaining notes are on the crystal's structure and ground state.", "Learned potentials relaxed some other structures of this formula and put them higher, and DFT didn't calculate them, so one may still be lower.", "At its size, the gap in r²SCAN is typically 20 to 40% too narrow, by our tests, and can be under half the real one."], "on_the_method": {"known_error": "These bands' gap is far from HSE06's, which our tests don't cover, and a light band's mass can then be off by a factor of two or more."}}, "run_times": {"this_property": ["r²SCAN single point with band energies, 5 runs (5 atoms, 375 k-points): from 6 s (bands at 101 k-points) to 8 s (bands at 249 k-points) on 4 vCPUs (AMD EPYC), summing to 35 s.", "BoltzTraP2, band interpolation and Boltzmann transport (5 atoms, 4 bands, 500 irreducible k-points): 8 s on 4 vCPUs (AMD EPYC).", "Together these used 2.9 vCPU-minutes."]}}